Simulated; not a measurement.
{"series": "Core levels of the products of the adsorption of Si(OEt)4 on Si(100)", "what_changes": "how the surface is ended", "about": "These values are gathered from the members' own records, and the series may have further members that aren't given here. A pair of members is compared in the methods that have both. The methods disagree on it if two put it in opposite orders, each by more than any stated margin, and it's otherwise too close to tell if one is within that margin. Signs are counted likewise. A percentage is null where the mean size is within the margin. Agreement between methods doesn't show that they're right.", "quantities": [{"quantity": "Si 2p3/2 binding energy from the clean face's vacuum level, in eV", "methods_and_checks": ["Plane-wave PAW DFT in VASP 6.6.1, as the difference of total energies with and without a core hole, corrected on a surface for the hole's periodic images. Each functional takes the same structure, which r²SCAN+rVV10 in our DFT code relaxed, mostly from a learned potential's proposal. Each element's binding energies are tied to one measured line, so the functionals' agreement on their size shows little, and it's their changes between members that test them. The runs have a frozen core, and on our test molecules r²SCAN's 2p shifts of Al, Si, P and S were on average 6 to 7% larger than all-electron PySCF's, by up to 0.6 eV, and some metals' were off by as large a share or more. A small shift whose initial- and final-state parts nearly cancel can be off by a larger one. A member with unlike atoms of an element gives the sort that its note names. Unless the quantity names an element, that atom can be of another element from one member to the next, as the one that binds comes first. Outside metals each face has its own zero, its vacuum level, so a change of binding energy between faces includes that of their potentials, and spectra wouldn't show it as it stands. Members can differ in their site and coverage, and their own records have the known errors."], "members": [{"member": "bare Si(100), with buckled dimers (p(2×2))", "note": "2p3/2 of Si in C6H15O3Si, bonded to H and 3 O; its sort is unchecked against measurements", "r²SCAN": 108.19, "HSE06": 108.21, "PBEsol": 107.91}, {"member": "Si(100)-(2×1), with one F on each dimer atom", "note": "2p3/2 of Si in C6H15O3Si, bonded to 3 O, and to F of the surface; its sort is unchecked against measurements", "r²SCAN": 108.12, "HSE06": 108.18, "PBEsol": 107.88}], "agreement": {"margin": 0.1, "all methods": {"on_each_member's_sign": {"agree": 2, "disagree": 0}, "on_each_pair's_order": {"agree": 0, "disagree": 0, "too_close_to_tell": 1}}, "HSE06 against r²SCAN": {"on_each_member's_sign": {"agree": 2, "disagree": 0}, "on_each_pair's_order": {"agree": 0, "disagree": 0, "too_close_to_tell": 1}, "mean_difference": 0.04, "mean_absolute_difference_as_percent_of_the_mean_size": 0.0, "mean_absolute_difference_in_changes_between_members_as_percent_of_their_mean_size": null}, "PBEsol against r²SCAN": {"on_each_member's_sign": {"agree": 2, "disagree": 0}, "on_each_pair's_order": {"agree": 0, "disagree": 0, "too_close_to_tell": 1}, "mean_difference": -0.26, "mean_absolute_difference_as_percent_of_the_mean_size": 0.2, "mean_absolute_difference_in_changes_between_members_as_percent_of_their_mean_size": null}}}, {"quantity": "shift from free Si(OEt)4's Si bonded to 4 O, in eV", "methods_and_checks": ["Plane-wave PAW DFT in VASP 6.6.1, as the difference of total energies with and without a core hole, corrected on a surface for the hole's periodic images. Each functional takes the same structure, which r²SCAN+rVV10 in our DFT code relaxed, mostly from a learned potential's proposal. Each element's binding energies are tied to one measured line, so the functionals' agreement on their size shows little, and it's their changes between members that test them. The runs have a frozen core, and on our test molecules r²SCAN's 2p shifts of Al, Si, P and S were on average 6 to 7% larger than all-electron PySCF's, by up to 0.6 eV, and some metals' were off by as large a share or more. A small shift whose initial- and final-state parts nearly cancel can be off by a larger one. A member with unlike atoms of an element gives the sort that its note names. Unless the quantity names an element, that atom can be of another element from one member to the next, as the one that binds comes first. Outside metals each face has its own zero, its vacuum level, so a change of binding energy between faces includes that of their potentials, and spectra wouldn't show it as it stands. Members can differ in their site and coverage, and their own records have the known errors."], "members": [{"member": "bare Si(100), with buckled dimers (p(2×2))", "note": "2p3/2 of Si in C6H15O3Si, bonded to H and 3 O; counted from free Si(OEt)4's Si bonded to 4 O; its sort is unchecked against measurements", "r²SCAN": 0.68, "HSE06": 0.66, "PBEsol": 0.55}, {"member": "Si(100)-(2×1), with one F on each dimer atom", "note": "2p3/2 of Si in C6H15O3Si, bonded to 3 O, and to F of the surface; counted from free Si(OEt)4's Si bonded to 4 O; its sort is unchecked against measurements", "r²SCAN": 0.62, "HSE06": 0.63, "PBEsol": 0.52}], "agreement": {"margin": 0.1, "all methods": {"on_each_member's_sign": {"agree": 2, "disagree": 0}, "on_each_pair's_order": {"agree": 0, "disagree": 0, "too_close_to_tell": 1}}, "HSE06 against r²SCAN": {"on_each_member's_sign": {"agree": 2, "disagree": 0}, "on_each_pair's_order": {"agree": 0, "disagree": 0, "too_close_to_tell": 1}, "mean_difference": -0.005, "mean_absolute_difference_as_percent_of_the_mean_size": 2.3, "mean_absolute_difference_in_changes_between_members_as_percent_of_their_mean_size": null}, "PBEsol against r²SCAN": {"on_each_member's_sign": {"agree": 2, "disagree": 0}, "on_each_pair's_order": {"agree": 0, "disagree": 0, "too_close_to_tell": 1}, "mean_difference": -0.115, "mean_absolute_difference_as_percent_of_the_mean_size": 17.7, "mean_absolute_difference_in_changes_between_members_as_percent_of_their_mean_size": null}}}, {"quantity": "O 1s binding energy from the clean face's vacuum level, in eV", "methods_and_checks": ["Plane-wave PAW DFT in VASP 6.6.1, as the difference of total energies with and without a core hole, corrected on a surface for the hole's periodic images. Each functional takes the same structure, which r²SCAN+rVV10 in our DFT code relaxed, mostly from a learned potential's proposal. Each element's binding energies are tied to one measured line, so the functionals' agreement on their size shows little, and it's their changes between members that test them. The runs have a frozen core, and on our test molecules r²SCAN's 2p shifts of Al, Si, P and S were on average 6 to 7% larger than all-electron PySCF's, by up to 0.6 eV, and some metals' were off by as large a share or more. A small shift whose initial- and final-state parts nearly cancel can be off by a larger one. A member with unlike atoms of an element gives the sort that its note names. Unless the quantity names an element, that atom can be of another element from one member to the next, as the one that binds comes first. Outside metals each face has its own zero, its vacuum level, so a change of binding energy between faces includes that of their potentials, and spectra wouldn't show it as it stands. Members can differ in their site and coverage, and their own records have the known errors."], "members": [{"member": "bare Si(100), with buckled dimers (p(2×2))", "note": "1s of O in C2H5O, bonded to C, and to Si of the surface; its sort is unchecked against measurements", "r²SCAN": 536.71, "HSE06": 536.63, "PBEsol": 536.73}, {"member": "Si(100)-(2×1), with one F on each dimer atom", "note": "1s of O in C2H5O, bonded to C, and to Si of the surface; its sort is unchecked against measurements", "r²SCAN": 537.3, "HSE06": 537.3, "PBEsol": 537.36}], "agreement": {"margin": 0.1, "all methods": {"on_each_member's_sign": {"agree": 2, "disagree": 0}, "on_each_pair's_order": {"agree": 1, "disagree": 0}}, "HSE06 against r²SCAN": {"on_each_member's_sign": {"agree": 2, "disagree": 0}, "on_each_pair's_order": {"agree": 1, "disagree": 0}, "mean_difference": -0.04, "mean_absolute_difference_as_percent_of_the_mean_size": 0.0, "mean_absolute_difference_in_changes_between_members_as_percent_of_their_mean_size": 13.6}, "PBEsol against r²SCAN": {"on_each_member's_sign": {"agree": 2, "disagree": 0}, "on_each_pair's_order": {"agree": 1, "disagree": 0}, "mean_difference": 0.04, "mean_absolute_difference_as_percent_of_the_mean_size": 0.0, "mean_absolute_difference_in_changes_between_members_as_percent_of_their_mean_size": 6.8}}}, {"quantity": "shift from free Si(OEt)4's O bonded to C and Si, in eV", "methods_and_checks": ["Plane-wave PAW DFT in VASP 6.6.1, as the difference of total energies with and without a core hole, corrected on a surface for the hole's periodic images. Each functional takes the same structure, which r²SCAN+rVV10 in our DFT code relaxed, mostly from a learned potential's proposal. Each element's binding energies are tied to one measured line, so the functionals' agreement on their size shows little, and it's their changes between members that test them. The runs have a frozen core, and on our test molecules r²SCAN's 2p shifts of Al, Si, P and S were on average 6 to 7% larger than all-electron PySCF's, by up to 0.6 eV, and some metals' were off by as large a share or more. A small shift whose initial- and final-state parts nearly cancel can be off by a larger one. A member with unlike atoms of an element gives the sort that its note names. Unless the quantity names an element, that atom can be of another element from one member to the next, as the one that binds comes first. Outside metals each face has its own zero, its vacuum level, so a change of binding energy between faces includes that of their potentials, and spectra wouldn't show it as it stands. Members can differ in their site and coverage, and their own records have the known errors."], "members": [{"member": "bare Si(100), with buckled dimers (p(2×2))", "note": "1s of O in C2H5O, bonded to C, and to Si of the surface; counted from free Si(OEt)4's O bonded to C and Si; its sort is unchecked against measurements", "r²SCAN": -0.85, "HSE06": -0.91, "PBEsol": -0.94}, {"member": "Si(100)-(2×1), with one F on each dimer atom", "note": "1s of O in C2H5O, bonded to C, and to Si of the surface; counted from free Si(OEt)4's O bonded to C and Si; its sort is unchecked against measurements", "r²SCAN": -0.26, "HSE06": -0.24, "PBEsol": -0.31}], "agreement": {"margin": 0.1, "all methods": {"on_each_member's_sign": {"agree": 2, "disagree": 0}, "on_each_pair's_order": {"agree": 1, "disagree": 0}}, "HSE06 against r²SCAN": {"on_each_member's_sign": {"agree": 2, "disagree": 0}, "on_each_pair's_order": {"agree": 1, "disagree": 0}, "mean_difference": -0.02, "mean_absolute_difference_as_percent_of_the_mean_size": 7.2, "mean_absolute_difference_in_changes_between_members_as_percent_of_their_mean_size": 13.6}, "PBEsol against r²SCAN": {"on_each_member's_sign": {"agree": 2, "disagree": 0}, "on_each_pair's_order": {"agree": 1, "disagree": 0}, "mean_difference": -0.07, "mean_absolute_difference_as_percent_of_the_mean_size": 12.6, "mean_absolute_difference_in_changes_between_members_as_percent_of_their_mean_size": 6.8}}}, {"quantity": "C 1s binding energy from the clean face's vacuum level, in eV", "methods_and_checks": ["Plane-wave PAW DFT in VASP 6.6.1, as the difference of total energies with and without a core hole, corrected on a surface for the hole's periodic images. Each functional takes the same structure, which r²SCAN+rVV10 in our DFT code relaxed, mostly from a learned potential's proposal. Each element's binding energies are tied to one measured line, so the functionals' agreement on their size shows little, and it's their changes between members that test them. The runs have a frozen core, and on our test molecules r²SCAN's 2p shifts of Al, Si, P and S were on average 6 to 7% larger than all-electron PySCF's, by up to 0.6 eV, and some metals' were off by as large a share or more. A small shift whose initial- and final-state parts nearly cancel can be off by a larger one. A member with unlike atoms of an element gives the sort that its note names. Unless the quantity names an element, that atom can be of another element from one member to the next, as the one that binds comes first. Outside metals each face has its own zero, its vacuum level, so a change of binding energy between faces includes that of their potentials, and spectra wouldn't show it as it stands. Members can differ in their site and coverage, and their own records have the known errors."], "members": [{"member": "bare Si(100), with buckled dimers (p(2×2))", "note": "1s of C in C6H15O3Si, bonded to H, O and C, and to Si of the surface; its sort is unchecked against measurements", "r²SCAN": 291.22, "HSE06": 291.27, "PBEsol": 291.17}, {"member": "Si(100)-(2×1), with one F on each dimer atom", "note": "1s of C in C2H5O, bonded to 2 H, O and C; its sort is unchecked against measurements", "r²SCAN": 291.77, "HSE06": 291.83, "PBEsol": 291.69}], "agreement": {"margin": 0.1, "all methods": {"on_each_member's_sign": {"agree": 2, "disagree": 0}, "on_each_pair's_order": {"agree": 1, "disagree": 0}}, "HSE06 against r²SCAN": {"on_each_member's_sign": {"agree": 2, "disagree": 0}, "on_each_pair's_order": {"agree": 1, "disagree": 0}, "mean_difference": 0.055, "mean_absolute_difference_as_percent_of_the_mean_size": 0.0, "mean_absolute_difference_in_changes_between_members_as_percent_of_their_mean_size": 1.8}, "PBEsol against r²SCAN": {"on_each_member's_sign": {"agree": 2, "disagree": 0}, "on_each_pair's_order": {"agree": 1, "disagree": 0}, "mean_difference": -0.065, "mean_absolute_difference_as_percent_of_the_mean_size": 0.0, "mean_absolute_difference_in_changes_between_members_as_percent_of_their_mean_size": 5.5}}}, {"quantity": "shift from free Si(OEt)4's C bonded to 2 H, O and C, in eV", "methods_and_checks": ["Plane-wave PAW DFT in VASP 6.6.1, as the difference of total energies with and without a core hole, corrected on a surface for the hole's periodic images. Each functional takes the same structure, which r²SCAN+rVV10 in our DFT code relaxed, mostly from a learned potential's proposal. Each element's binding energies are tied to one measured line, so the functionals' agreement on their size shows little, and it's their changes between members that test them. The runs have a frozen core, and on our test molecules r²SCAN's 2p shifts of Al, Si, P and S were on average 6 to 7% larger than all-electron PySCF's, by up to 0.6 eV, and some metals' were off by as large a share or more. A small shift whose initial- and final-state parts nearly cancel can be off by a larger one. A member with unlike atoms of an element gives the sort that its note names. Unless the quantity names an element, that atom can be of another element from one member to the next, as the one that binds comes first. Outside metals each face has its own zero, its vacuum level, so a change of binding energy between faces includes that of their potentials, and spectra wouldn't show it as it stands. Members can differ in their site and coverage, and their own records have the known errors."], "members": [{"member": "bare Si(100), with buckled dimers (p(2×2))", "note": "1s of C in C6H15O3Si, bonded to H, O and C, and to Si of the surface; counted from free Si(OEt)4's C bonded to 2 H, O and C; its sort is unchecked against measurements", "r²SCAN": -0.78, "HSE06": -0.77, "PBEsol": -0.82}, {"member": "Si(100)-(2×1), with one F on each dimer atom", "note": "1s of C in C2H5O, bonded to 2 H, O and C; counted from free Si(OEt)4's C bonded to 2 H, O and C; its sort is unchecked against measurements", "r²SCAN": -0.23, "HSE06": -0.21, "PBEsol": -0.3}], "agreement": {"margin": 0.1, "all methods": {"on_each_member's_sign": {"agree": 2, "disagree": 0}, "on_each_pair's_order": {"agree": 1, "disagree": 0}}, "HSE06 against r²SCAN": {"on_each_member's_sign": {"agree": 2, "disagree": 0}, "on_each_pair's_order": {"agree": 1, "disagree": 0}, "mean_difference": 0.015, "mean_absolute_difference_as_percent_of_the_mean_size": 3.0, "mean_absolute_difference_in_changes_between_members_as_percent_of_their_mean_size": 1.8}, "PBEsol against r²SCAN": {"on_each_member's_sign": {"agree": 2, "disagree": 0}, "on_each_pair's_order": {"agree": 1, "disagree": 0}, "mean_difference": -0.055, "mean_absolute_difference_as_percent_of_the_mean_size": 10.9, "mean_absolute_difference_in_changes_between_members_as_percent_of_their_mean_size": 5.5}}}, {"quantity": "shift from free Si(OEt)4's C bonded to 3 H and C, in eV", "methods_and_checks": ["Plane-wave PAW DFT in VASP 6.6.1, as the difference of total energies with and without a core hole, corrected on a surface for the hole's periodic images. Each functional takes the same structure, which r²SCAN+rVV10 in our DFT code relaxed, mostly from a learned potential's proposal. Each element's binding energies are tied to one measured line, so the functionals' agreement on their size shows little, and it's their changes between members that test them. The runs have a frozen core, and on our test molecules r²SCAN's 2p shifts of Al, Si, P and S were on average 6 to 7% larger than all-electron PySCF's, by up to 0.6 eV, and some metals' were off by as large a share or more. A small shift whose initial- and final-state parts nearly cancel can be off by a larger one. A member with unlike atoms of an element gives the sort that its note names. Unless the quantity names an element, that atom can be of another element from one member to the next, as the one that binds comes first. Outside metals each face has its own zero, its vacuum level, so a change of binding energy between faces includes that of their potentials, and spectra wouldn't show it as it stands. Members can differ in their site and coverage, and their own records have the known errors."], "members": [{"member": "bare Si(100), with buckled dimers (p(2×2))", "note": "1s of C in C6H15O3Si, bonded to 3 H and C; counted from free Si(OEt)4's C bonded to 3 H and C; its sort is unchecked against measurements", "r²SCAN": -0.21, "HSE06": -0.26, "PBEsol": -0.35}, {"member": "Si(100)-(2×1), with one F on each dimer atom", "note": "1s of C in C2H5O, bonded to 3 H and C; counted from free Si(OEt)4's C bonded to 3 H and C; its sort is unchecked against measurements", "r²SCAN": -0.35, "HSE06": -0.35, "PBEsol": -0.41}], "agreement": {"margin": 0.1, "all methods": {"on_each_member's_sign": {"agree": 2, "disagree": 0}, "on_each_pair's_order": {"agree": 0, "disagree": 0, "too_close_to_tell": 1}}, "HSE06 against r²SCAN": {"on_each_member's_sign": {"agree": 2, "disagree": 0}, "on_each_pair's_order": {"agree": 0, "disagree": 0, "too_close_to_tell": 1}, "mean_difference": -0.025, "mean_absolute_difference_as_percent_of_the_mean_size": 8.9, "mean_absolute_difference_in_changes_between_members_as_percent_of_their_mean_size": 35.7}, "PBEsol against r²SCAN": {"on_each_member's_sign": {"agree": 2, "disagree": 0}, "on_each_pair's_order": {"agree": 0, "disagree": 0, "too_close_to_tell": 1}, "mean_difference": -0.1, "mean_absolute_difference_as_percent_of_the_mean_size": 35.7, "mean_absolute_difference_in_changes_between_members_as_percent_of_their_mean_size": 57.1}}}, {"quantity": "shift from the substrate's own line, of a surface atom that the species has changed, in eV", "methods_and_checks": ["Plane-wave PAW DFT in VASP 6.6.1, as the difference of total energies with and without a core hole, corrected on a surface for the hole's periodic images. Each functional takes the same structure, which r²SCAN+rVV10 in our DFT code relaxed, mostly from a learned potential's proposal. Each element's binding energies are tied to one measured line, so the functionals' agreement on their size shows little, and it's their changes between members that test them. The runs have a frozen core, and on our test molecules r²SCAN's 2p shifts of Al, Si, P and S were on average 6 to 7% larger than all-electron PySCF's, by up to 0.6 eV, and some metals' were off by as large a share or more. A small shift whose initial- and final-state parts nearly cancel can be off by a larger one. A member with unlike atoms of an element gives the sort that its note names. Unless the quantity names an element, that atom can be of another element from one member to the next, as the one that binds comes first. Outside metals each face has its own zero, its vacuum level, so a change of binding energy between faces includes that of their potentials, and spectra wouldn't show it as it stands. Members can differ in their site and coverage, and their own records have the known errors."], "members": [{"member": "bare Si(100), with buckled dimers (p(2×2))", "note": "2p3/2 of surface Si bonded to 3 Si, and to O of the species; the mean of 1 at 0.72 and 1 at 1.35 in r²SCAN; its sort is unchecked against measurements", "r²SCAN": 1.04, "HSE06": 1.07, "PBEsol": 0.93}, {"member": "Si(100)-(2×1), with one F on each dimer atom", "note": "2p3/2 of surface Si bonded to 3 Si, and to O of the species; its sort is unchecked against measurements", "r²SCAN": 0.64, "HSE06": 0.64, "PBEsol": 0.56}], "agreement": {"margin": 0.1, "all methods": {"on_each_member's_sign": {"agree": 2, "disagree": 0}, "on_each_pair's_order": {"agree": 1, "disagree": 0}}, "HSE06 against r²SCAN": {"on_each_member's_sign": {"agree": 2, "disagree": 0}, "on_each_pair's_order": {"agree": 1, "disagree": 0}, "mean_difference": 0.015, "mean_absolute_difference_as_percent_of_the_mean_size": 1.8, "mean_absolute_difference_in_changes_between_members_as_percent_of_their_mean_size": 7.5}, "PBEsol against r²SCAN": {"on_each_member's_sign": {"agree": 2, "disagree": 0}, "on_each_pair's_order": {"agree": 1, "disagree": 0}, "mean_difference": -0.095, "mean_absolute_difference_as_percent_of_the_mean_size": 11.3, "mean_absolute_difference_in_changes_between_members_as_percent_of_their_mean_size": 7.5}}}]}